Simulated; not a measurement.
{"series": "Responses to fields and strains: HfO2 with 2 Ti on cation sites, in a cell of 32 formula units, as a (001) film", "what_changes": "the strain", "about": "These values are gathered from the members' own records, and the series may have further members that aren't given here. A pair of members is compared in the methods that have both. The methods disagree on it if two put it in opposite orders, each by more than any stated margin, and it's otherwise too close to tell if one is within that margin. Signs are counted likewise. A percentage is null where the mean size is within the margin. Agreement between methods doesn't show that they're right.", "quantities": [{"quantity": "the polar phase's static permittivity normal to the film", "methods_and_checks": ["DFT, for one domain at 0 K, from structures that the learned potential PET-MAD proposed. Each functional has its own relaxations. Against measurements, the static permittivity of stress-free cells in r²SCAN+rVV10 had errors of −31 to +145% (8 values) in HfO2 and its alloys and −11 to +27% (6 values) in ZrO2 and its alloys."], "members": [{"member": "-3%", "r²SCAN+rVV10": 21.6, "r²SCAN": 22.2, "PBEsol": 22.4, "LDA": 21.1}, {"member": "-2%", "r²SCAN+rVV10": 21.9, "r²SCAN": 22.6, "PBEsol": 22.7, "LDA": 21.3}, {"member": "-1%", "r²SCAN+rVV10": 22.5, "r²SCAN": 23.5, "PBEsol": 23.3, "LDA": 21.7}, {"member": "0%", "r²SCAN+rVV10": 23.6, "r²SCAN": 25.1, "PBEsol": 24.5, "LDA": 22.4}, {"member": "1%", "r²SCAN+rVV10": 25.2, "r²SCAN": 26.2, "PBEsol": 26.3, "LDA": 23.6}, {"member": "2%", "r²SCAN+rVV10": 26.1, "r²SCAN": 27.9, "PBEsol": 27.4, "LDA": 25.5}, {"member": "3%", "note": "No value in r²SCAN+rVV10. It distorted past our own limits for counting it as that phase, or changed its variant."}], "agreement": {"margin": 0.3, "all methods": {"on_each_member's_sign": {"agree": 6, "disagree": 0}, "on_each_pair's_order": {"agree": 14, "disagree": 0, "too_close_to_tell": 1}}, "r²SCAN against r²SCAN+rVV10": {"on_each_member's_sign": {"agree": 6, "disagree": 0}, "on_each_pair's_order": {"agree": 14, "disagree": 0, "too_close_to_tell": 1}, "mean_difference": 1.1, "mean_absolute_difference_as_percent_of_the_mean_size": 4.7, "mean_absolute_difference_in_changes_between_members_as_percent_of_their_mean_size": 25.1}, "PBEsol against r²SCAN+rVV10": {"on_each_member's_sign": {"agree": 6, "disagree": 0}, "on_each_pair's_order": {"agree": 14, "disagree": 0, "too_close_to_tell": 1}, "mean_difference": 0.95, "mean_absolute_difference_as_percent_of_the_mean_size": 4.0, "mean_absolute_difference_in_changes_between_members_as_percent_of_their_mean_size": 10.4}, "LDA against r²SCAN+rVV10": {"on_each_member's_sign": {"agree": 6, "disagree": 0}, "on_each_pair's_order": {"agree": 14, "disagree": 0, "too_close_to_tell": 1}, "mean_difference": -0.883, "mean_absolute_difference_as_percent_of_the_mean_size": 3.8, "mean_absolute_difference_in_changes_between_members_as_percent_of_their_mean_size": 22.4}}}, {"quantity": "the polar phase's e33, in C/m²", "methods_and_checks": ["DFT, for one domain at 0 K, from structures that the learned potential PET-MAD proposed. Each functional has its own relaxations. Signs are for an axis along the polarisation, as counted from the fluorite structure. This quantity wasn't checked against measurements in HfO2 or ZrO2."], "members": [{"member": "-3%", "r²SCAN+rVV10": -0.37, "r²SCAN": -0.21, "PBEsol": -0.3, "LDA": -0.5}, {"member": "-2%", "r²SCAN+rVV10": -0.76, "r²SCAN": -0.64, "PBEsol": -0.69, "LDA": -0.86}, {"member": "-1%", "r²SCAN+rVV10": -1.14, "r²SCAN": -1.09, "PBEsol": -1.07, "LDA": -1.18}, {"member": "0%", "r²SCAN+rVV10": -1.57, "r²SCAN": -1.64, "PBEsol": -1.5, "LDA": -1.52}, {"member": "1%", "r²SCAN+rVV10": -2.07, "r²SCAN": -1.93, "PBEsol": -2.01, "LDA": -1.92}, {"member": "2%", "r²SCAN+rVV10": -2.21, "r²SCAN": -2.28, "PBEsol": -2.13, "LDA": -2.39}, {"member": "3%", "note": "No value in r²SCAN+rVV10. It distorted past our own limits for counting it as that phase, or changed its variant."}], "agreement": {"margin": 0.015, "all methods": {"on_each_member's_sign": {"agree": 6, "disagree": 0}, "on_each_pair's_order": {"agree": 15, "disagree": 0}}, "r²SCAN against r²SCAN+rVV10": {"on_each_member's_sign": {"agree": 6, "disagree": 0}, "on_each_pair's_order": {"agree": 15, "disagree": 0}, "mean_difference": 0.055, "mean_absolute_difference_as_percent_of_the_mean_size": 7.5, "mean_absolute_difference_in_changes_between_members_as_percent_of_their_mean_size": 13.6}, "PBEsol against r²SCAN+rVV10": {"on_each_member's_sign": {"agree": 6, "disagree": 0}, "on_each_pair's_order": {"agree": 15, "disagree": 0}, "mean_difference": 0.07, "mean_absolute_difference_as_percent_of_the_mean_size": 5.2, "mean_absolute_difference_in_changes_between_members_as_percent_of_their_mean_size": 0.7}, "LDA against r²SCAN+rVV10": {"on_each_member's_sign": {"agree": 6, "disagree": 0}, "on_each_pair's_order": {"agree": 15, "disagree": 0}, "mean_difference": -0.0417, "mean_absolute_difference_as_percent_of_the_mean_size": 8.0, "mean_absolute_difference_in_changes_between_members_as_percent_of_their_mean_size": 16.6}}}, {"quantity": "the polar phase's d33 with its plane clamped, in pm/V", "methods_and_checks": ["DFT, for one domain at 0 K, from structures that the learned potential PET-MAD proposed. Each functional has its own relaxations. Signs are for an axis along the polarisation, as counted from the fluorite structure. This quantity wasn't checked against measurements in HfO2 or ZrO2."], "members": [{"member": "-3%", "r²SCAN+rVV10": -0.83, "r²SCAN": -0.48, "PBEsol": -0.7, "LDA": -1.12}, {"member": "-2%", "r²SCAN+rVV10": -1.75, "r²SCAN": -1.47, "PBEsol": -1.66, "LDA": -1.96}, {"member": "-1%", "r²SCAN+rVV10": -2.72, "r²SCAN": -2.6, "PBEsol": -2.66, "LDA": -2.83}, {"member": "0%", "r²SCAN+rVV10": -3.94, "r²SCAN": -4.19, "PBEsol": -3.93, "LDA": -3.81}, {"member": "1%", "r²SCAN+rVV10": -5.59, "r²SCAN": -5.19, "PBEsol": -5.7, "LDA": -5.12}, {"member": "2%", "r²SCAN+rVV10": -6.15, "r²SCAN": -6.45, "PBEsol": -6.21, "LDA": -6.89}, {"member": "3%", "note": "No value in r²SCAN+rVV10. It distorted past our own limits for counting it as that phase, or changed its variant."}], "agreement": {"margin": 0.05, "all methods": {"on_each_member's_sign": {"agree": 6, "disagree": 0}, "on_each_pair's_order": {"agree": 15, "disagree": 0}}, "r²SCAN against r²SCAN+rVV10": {"on_each_member's_sign": {"agree": 6, "disagree": 0}, "on_each_pair's_order": {"agree": 15, "disagree": 0}, "mean_difference": 0.1, "mean_absolute_difference_as_percent_of_the_mean_size": 8.1, "mean_absolute_difference_in_changes_between_members_as_percent_of_their_mean_size": 13.9}, "PBEsol against r²SCAN+rVV10": {"on_each_member's_sign": {"agree": 6, "disagree": 0}, "on_each_pair's_order": {"agree": 15, "disagree": 0}, "mean_difference": 0.02, "mean_absolute_difference_as_percent_of_the_mean_size": 2.2, "mean_absolute_difference_in_changes_between_members_as_percent_of_their_mean_size": 4.3}, "LDA against r²SCAN+rVV10": {"on_each_member's_sign": {"agree": 6, "disagree": 0}, "on_each_pair's_order": {"agree": 15, "disagree": 0}, "mean_difference": -0.125, "mean_absolute_difference_as_percent_of_the_mean_size": 9.3, "mean_absolute_difference_in_changes_between_members_as_percent_of_their_mean_size": 18.8}}}, {"quantity": "the tetragonal phase's static permittivity normal to the film, with its fourfold axis along the film's normal", "methods_and_checks": ["DFT, for one domain at 0 K, from structures that the learned potential PET-MAD proposed. Each functional has its own relaxations. Against measurements, the static permittivity of stress-free cells in r²SCAN+rVV10 had errors of −31 to +145% (8 values) in HfO2 and its alloys and −11 to +27% (6 values) in ZrO2 and its alloys."], "members": [{"member": "-3%", "note": "In every method the tetragonal cell has distorted with the cell's own period, and only 37 to 63% of the Hf and Zr that could have eight bonds keep them. That can halve its permittivity.", "r²SCAN+rVV10": 17.8, "r²SCAN": 17.9, "PBEsol": 19.1, "LDA": 18.5}, {"member": "-2%", "note": "In every method the tetragonal cell has distorted with the cell's own period, and only 27 to 43% of the Hf and Zr that could have eight bonds keep them. That can halve its permittivity.", "r²SCAN+rVV10": 18.3, "r²SCAN": 18.4, "PBEsol": 19.6, "LDA": 19.6}], "agreement": {"margin": 0.2, "all methods": {"on_each_member's_sign": {"agree": 2, "disagree": 0}, "on_each_pair's_order": {"agree": 1, "disagree": 0}}, "r²SCAN against r²SCAN+rVV10": {"on_each_member's_sign": {"agree": 2, "disagree": 0}, "on_each_pair's_order": {"agree": 1, "disagree": 0}, "mean_difference": 0.1, "mean_absolute_difference_as_percent_of_the_mean_size": 0.6, "mean_absolute_difference_in_changes_between_members_as_percent_of_their_mean_size": 0.0}, "PBEsol against r²SCAN+rVV10": {"on_each_member's_sign": {"agree": 2, "disagree": 0}, "on_each_pair's_order": {"agree": 1, "disagree": 0}, "mean_difference": 1.3, "mean_absolute_difference_as_percent_of_the_mean_size": 7.2, "mean_absolute_difference_in_changes_between_members_as_percent_of_their_mean_size": 0.0}, "LDA against r²SCAN+rVV10": {"on_each_member's_sign": {"agree": 2, "disagree": 0}, "on_each_pair's_order": {"agree": 1, "disagree": 0}, "mean_difference": 1.0, "mean_absolute_difference_as_percent_of_the_mean_size": 5.5, "mean_absolute_difference_in_changes_between_members_as_percent_of_their_mean_size": 120.0}}}, {"quantity": "the monoclinic phase's static permittivity normal to the film, with its long axis (when stress-free) along the film's normal and its twofold axis in the film's plane", "methods_and_checks": ["DFT, for one domain at 0 K, from structures that the learned potential PET-MAD proposed. Each functional has its own relaxations. Against measurements, the static permittivity of stress-free cells in r²SCAN+rVV10 had errors of −31 to +145% (8 values) in HfO2 and its alloys and −11 to +27% (6 values) in ZrO2 and its alloys."], "members": [{"member": "-3%", "r²SCAN+rVV10": 14.9, "r²SCAN": 15.2, "PBEsol": 15.5, "LDA": 14.7}, {"member": "-2%", "r²SCAN+rVV10": 15.0, "r²SCAN": 15.3, "PBEsol": 15.5, "LDA": 14.8}, {"member": "-1%", "r²SCAN+rVV10": 15.1, "r²SCAN": 15.5, "PBEsol": 15.7, "LDA": 14.9}, {"member": "0%", "r²SCAN+rVV10": 15.3, "r²SCAN": 15.8, "PBEsol": 16.0, "LDA": 15.1}, {"member": "1%", "r²SCAN+rVV10": 15.7, "r²SCAN": 16.2, "PBEsol": 16.4, "LDA": 15.5}], "agreement": {"margin": 0.2, "all methods": {"on_each_member's_sign": {"agree": 5, "disagree": 0}, "on_each_pair's_order": {"agree": 6, "disagree": 0, "too_close_to_tell": 4}}, "r²SCAN against r²SCAN+rVV10": {"on_each_member's_sign": {"agree": 5, "disagree": 0}, "on_each_pair's_order": {"agree": 6, "disagree": 0, "too_close_to_tell": 4}, "mean_difference": 0.4, "mean_absolute_difference_as_percent_of_the_mean_size": 2.6, "mean_absolute_difference_in_changes_between_members_as_percent_of_their_mean_size": 31.6}, "PBEsol against r²SCAN+rVV10": {"on_each_member's_sign": {"agree": 5, "disagree": 0}, "on_each_pair's_order": {"agree": 6, "disagree": 0, "too_close_to_tell": 4}, "mean_difference": 0.62, "mean_absolute_difference_as_percent_of_the_mean_size": 4.1, "mean_absolute_difference_in_changes_between_members_as_percent_of_their_mean_size": 26.3}, "LDA against r²SCAN+rVV10": {"on_each_member's_sign": {"agree": 5, "disagree": 0}, "on_each_pair's_order": {"agree": 6, "disagree": 0, "too_close_to_tell": 4}, "mean_difference": -0.2, "mean_absolute_difference_as_percent_of_the_mean_size": 1.3, "mean_absolute_difference_in_changes_between_members_as_percent_of_their_mean_size": 0.0}}}, {"quantity": "the tetragonal phase's static permittivity normal to the film, with its fourfold axis in the film's plane", "methods_and_checks": ["DFT, for one domain at 0 K, from structures that the learned potential PET-MAD proposed. Each functional has its own relaxations. Against measurements, the static permittivity of stress-free cells in r²SCAN+rVV10 had errors of −31 to +145% (8 values) in HfO2 and its alloys and −11 to +27% (6 values) in ZrO2 and its alloys."], "members": [{"member": "-1%", "note": "In every method the tetragonal cell has distorted with the cell's own period, and only 27 to 33% of the Hf and Zr that could have eight bonds keep them. That can halve its permittivity.", "r²SCAN+rVV10": 31.2, "r²SCAN": 32.0, "PBEsol": 31.7, "LDA": 30.3}, {"member": "0%", "note": "In every method the tetragonal cell has distorted with the cell's own period, and only 27 to 40% of the Hf and Zr that could have eight bonds keep them. That can halve its permittivity.", "r²SCAN+rVV10": 41.6, "r²SCAN": 43.5, "PBEsol": 39.4, "LDA": 38.1}], "agreement": {"margin": 0.4, "all methods": {"on_each_member's_sign": {"agree": 2, "disagree": 0}, "on_each_pair's_order": {"agree": 1, "disagree": 0}}, "r²SCAN against r²SCAN+rVV10": {"on_each_member's_sign": {"agree": 2, "disagree": 0}, "on_each_pair's_order": {"agree": 1, "disagree": 0}, "mean_difference": 1.35, "mean_absolute_difference_as_percent_of_the_mean_size": 3.7, "mean_absolute_difference_in_changes_between_members_as_percent_of_their_mean_size": 10.6}, "PBEsol against r²SCAN+rVV10": {"on_each_member's_sign": {"agree": 2, "disagree": 0}, "on_each_pair's_order": {"agree": 1, "disagree": 0}, "mean_difference": -0.85, "mean_absolute_difference_as_percent_of_the_mean_size": 3.7, "mean_absolute_difference_in_changes_between_members_as_percent_of_their_mean_size": 26.0}, "LDA against r²SCAN+rVV10": {"on_each_member's_sign": {"agree": 2, "disagree": 0}, "on_each_pair's_order": {"agree": 1, "disagree": 0}, "mean_difference": -2.2, "mean_absolute_difference_as_percent_of_the_mean_size": 6.0, "mean_absolute_difference_in_changes_between_members_as_percent_of_their_mean_size": 25.0}}}, {"quantity": "the monoclinic phase's static permittivity normal to the film, with its long axis (when stress-free) in the film's plane and its twofold axis in the film's plane", "methods_and_checks": ["DFT, for one domain at 0 K, from structures that the learned potential PET-MAD proposed. Each functional has its own relaxations. Against measurements, the static permittivity of stress-free cells in r²SCAN+rVV10 had errors of −31 to +145% (8 values) in HfO2 and its alloys and −11 to +27% (6 values) in ZrO2 and its alloys."], "members": [{"member": "2%", "r²SCAN+rVV10": 21.5, "r²SCAN": 22.2, "PBEsol": 22.6, "LDA": 21.5}, {"member": "3%", "r²SCAN+rVV10": 21.4, "r²SCAN": 22.0, "PBEsol": 22.5, "LDA": 21.3}], "agreement": {"margin": 0.2, "all methods": {"on_each_member's_sign": {"agree": 2, "disagree": 0}, "on_each_pair's_order": {"agree": 0, "disagree": 0, "too_close_to_tell": 1}}, "r²SCAN against r²SCAN+rVV10": {"on_each_member's_sign": {"agree": 2, "disagree": 0}, "on_each_pair's_order": {"agree": 0, "disagree": 0, "too_close_to_tell": 1}, "mean_difference": 0.65, "mean_absolute_difference_as_percent_of_the_mean_size": 3.0, "mean_absolute_difference_in_changes_between_members_as_percent_of_their_mean_size": null}, "PBEsol against r²SCAN+rVV10": {"on_each_member's_sign": {"agree": 2, "disagree": 0}, "on_each_pair's_order": {"agree": 0, "disagree": 0, "too_close_to_tell": 1}, "mean_difference": 1.1, "mean_absolute_difference_as_percent_of_the_mean_size": 5.1, "mean_absolute_difference_in_changes_between_members_as_percent_of_their_mean_size": null}, "LDA against r²SCAN+rVV10": {"on_each_member's_sign": {"agree": 2, "disagree": 0}, "on_each_pair's_order": {"agree": 0, "disagree": 0, "too_close_to_tell": 1}, "mean_difference": -0.05, "mean_absolute_difference_as_percent_of_the_mean_size": 0.2, "mean_absolute_difference_in_changes_between_members_as_percent_of_their_mean_size": null}}}]}